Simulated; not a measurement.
{"series": "Ions by the loss of Me from MMe2(NEt2), in the gas", "what_changes": "the central atom, M", "about": "These values are gathered from the members' own records, and the series may have further members that aren't given here. A pair of members is compared in the methods that have both. The methods disagree on it if two put it in opposite orders, each by more than any stated margin, and it's otherwise too close to tell if one is within that margin. Signs are counted likewise. A percentage is null where the mean size is within the margin. Agreement between methods doesn't show that they're right.", "quantities": [{"quantity": "the threshold at 0 K of dissociative attachment, with the electron on what is lost, in eV", "methods_and_checks": ["A threshold is the least energy that an electron has to bring for the parts at rest, with no barrier or resonance calculated, and a negative one means that the step gives out energy. Single points in PySCF, in a triple-zeta basis with diffuse functions (quadruple zeta for CCSD(T)), on ωB97X-D3(BJ) structures, with a shared spin–orbit shift and, unless the value is vertical, zero-point energy. A member may never have been made. Each ion has the lowest form that any start reached. Other isomers weren't searched for, and may lie lower. Thresholds of attachment aren't checked against measurements."], "members": [{"member": "e⁻ + BMe2(NEt2) → BMe(NEt2) + CH3⁻", "ωB97M-V": 4.4, "PBE0-D3(BJ)": 4.3, "r²SCAN-D4": 4.13, "B2GP-PLYP-D3(BJ)": 4.32, "CCSD(T)": 4.3}, {"member": "e⁻ + AlMe2(NEt2) → AlMe(NEt2) + CH3⁻", "ωB97M-V": 3.65, "PBE0-D3(BJ)": 3.5, "r²SCAN-D4": 3.41, "B2GP-PLYP-D3(BJ)": 3.55, "CCSD(T)": 3.52}, {"member": "e⁻ + GaMe2(NEt2) → GaMe(NEt2) + CH3⁻", "ωB97M-V": 3.25, "PBE0-D3(BJ)": 3.25, "r²SCAN-D4": 3.14, "B2GP-PLYP-D3(BJ)": 3.28}, {"member": "e⁻ + InMe2(NEt2) → InMe(NEt2) + CH3⁻", "ωB97M-V": 2.7, "PBE0-D3(BJ)": 2.68, "r²SCAN-D4": 2.53, "B2GP-PLYP-D3(BJ)": 2.69}, {"member": "e⁻ + SiMe2(NEt2) → SiMe(NEt2) + CH3⁻", "ωB97M-V": 1.9, "PBE0-D3(BJ)": 2.24, "r²SCAN-D4": 2.25, "B2GP-PLYP-D3(BJ)": 2.06, "CCSD(T)": 1.93}, {"member": "e⁻ + PMe2(NEt2) → PMe(NEt2) + CH3⁻", "ωB97M-V": 2.92, "PBE0-D3(BJ)": 2.92, "r²SCAN-D4": 2.76, "B2GP-PLYP-D3(BJ)": 2.89, "CCSD(T)": 2.87}, {"member": "e⁻ + AsMe2(NEt2) → AsMe(NEt2) + CH3⁻", "ωB97M-V": 2.53, "PBE0-D3(BJ)": 2.58, "r²SCAN-D4": 2.44, "B2GP-PLYP-D3(BJ)": 2.55, "CCSD(T)": 2.54}, {"member": "e⁻ + SbMe2(NEt2) → SbMe(NEt2) + CH3⁻", "ωB97M-V": 2.39, "PBE0-D3(BJ)": 2.43, "r²SCAN-D4": 2.3, "B2GP-PLYP-D3(BJ)": 2.4, "CCSD(T)": 2.37}], "agreement": {"margin": 0.05, "all methods": {"on_each_member's_sign": {"agree": 8, "disagree": 0}, "on_each_pair's_order": {"agree": 27, "disagree": 0, "too_close_to_tell": 1}}, "PBE0-D3(BJ) against ωB97M-V": {"on_each_member's_sign": {"agree": 8, "disagree": 0}, "on_each_pair's_order": {"agree": 28, "disagree": 0}, "mean_difference": 0.02, "mean_absolute_difference_as_percent_of_the_mean_size": 2.9, "mean_absolute_difference_in_changes_between_members_as_percent_of_their_mean_size": 16.7}, "r²SCAN-D4 against ωB97M-V": {"on_each_member's_sign": {"agree": 8, "disagree": 0}, "on_each_pair's_order": {"agree": 27, "disagree": 0, "too_close_to_tell": 1}, "mean_difference": -0.0975, "mean_absolute_difference_as_percent_of_the_mean_size": 6.2, "mean_absolute_difference_in_changes_between_members_as_percent_of_their_mean_size": 20.6}, "B2GP-PLYP-D3(BJ) against ωB97M-V": {"on_each_member's_sign": {"agree": 8, "disagree": 0}, "on_each_pair's_order": {"agree": 28, "disagree": 0}, "mean_difference": 0.0, "mean_absolute_difference_as_percent_of_the_mean_size": 1.9, "mean_absolute_difference_in_changes_between_members_as_percent_of_their_mean_size": 9.7}, "CCSD(T) against ωB97M-V": {"on_each_member's_sign": {"agree": 6, "disagree": 0}, "on_each_pair's_order": {"agree": 15, "disagree": 0}, "mean_difference": -0.0433, "mean_absolute_difference_as_percent_of_the_mean_size": 1.9, "mean_absolute_difference_in_changes_between_members_as_percent_of_their_mean_size": 7.0}}}, {"quantity": "the threshold at 0 K of dissociative ionisation, in eV", "methods_and_checks": ["A threshold is the least energy that an electron has to bring for the parts at rest, with no barrier or resonance calculated, and a negative one means that the step gives out energy. Single points in PySCF, in a triple-zeta basis with diffuse functions (quadruple zeta for CCSD(T)), on ωB97X-D3(BJ) structures, with a shared spin–orbit shift and, unless the value is vertical, zero-point energy. A member may never have been made. Each ion has the lowest form that any start reached. Other isomers weren't searched for, and may lie lower. The check that follows covers only the members that are marked as within it. On 16 measured thresholds of dissociative ionisation (of halomethanes, three hydrides and three carbonyls), ωB97M-V is off by a mean of 0.25 eV (2.1%), which passes the limit of 3% that was set beforehand, as do its trends."], "members": [{"member": "e⁻ + BMe2(NEt2) → BMe(NEt2)⁺ + CH3 + 2 e⁻", "ωB97M-V": 9.71, "PBE0-D3(BJ)": 9.68, "r²SCAN-D4": 9.5, "B2GP-PLYP-D3(BJ)": 9.63, "CCSD(T)": 9.8}, {"member": "e⁻ + AlMe2(NEt2) → AlMe(NEt2)⁺ + CH3 + 2 e⁻", "ωB97M-V": 9.26, "PBE0-D3(BJ)": 9.17, "r²SCAN-D4": 9.09, "B2GP-PLYP-D3(BJ)": 9.23, "CCSD(T)": 9.36}, {"member": "e⁻ + GaMe2(NEt2) → GaMe(NEt2)⁺ + CH3 + 2 e⁻", "ωB97M-V": 8.94, "PBE0-D3(BJ)": 8.82, "r²SCAN-D4": 8.72, "B2GP-PLYP-D3(BJ)": 8.86}, {"member": "e⁻ + InMe2(NEt2) → InMe(NEt2)⁺ + CH3 + 2 e⁻", "ωB97M-V": 8.42, "PBE0-D3(BJ)": 8.27, "r²SCAN-D4": 8.12, "B2GP-PLYP-D3(BJ)": 8.29}, {"member": "e⁻ + SiMe2(NEt2) → SiMe(NEt2)⁺ + CH3 + 2 e⁻", "ωB97M-V": 9.38, "PBE0-D3(BJ)": 9.37, "r²SCAN-D4": 9.21, "B2GP-PLYP-D3(BJ)": 9.3, "CCSD(T)": 9.45}, {"member": "e⁻ + PMe2(NEt2) → PMe(NEt2)⁺ + CH3 + 2 e⁻", "ωB97M-V": 8.95, "PBE0-D3(BJ)": 8.96, "r²SCAN-D4": 8.75, "B2GP-PLYP-D3(BJ)": 8.82, "CCSD(T)": 8.93}, {"member": "e⁻ + AsMe2(NEt2) → AsMe(NEt2)⁺ + CH3 + 2 e⁻", "ωB97M-V": 8.79, "PBE0-D3(BJ)": 8.73, "r²SCAN-D4": 8.53, "B2GP-PLYP-D3(BJ)": 8.62, "CCSD(T)": 8.73}, {"member": "e⁻ + SbMe2(NEt2) → SbMe(NEt2)⁺ + CH3 + 2 e⁻", "ωB97M-V": 8.72, "PBE0-D3(BJ)": 8.6, "r²SCAN-D4": 8.4, "B2GP-PLYP-D3(BJ)": 8.5, "CCSD(T)": 8.61}], "agreement": {"margin": 0.05, "all methods": {"on_each_member's_sign": {"agree": 8, "disagree": 0}, "on_each_pair's_order": {"agree": 27, "disagree": 0, "too_close_to_tell": 1}}, "PBE0-D3(BJ) against ωB97M-V": {"on_each_member's_sign": {"agree": 8, "disagree": 0}, "on_each_pair's_order": {"agree": 27, "disagree": 0, "too_close_to_tell": 1}, "mean_difference": -0.0713, "mean_absolute_difference_as_percent_of_the_mean_size": 0.8, "mean_absolute_difference_in_changes_between_members_as_percent_of_their_mean_size": 14.3}, "r²SCAN-D4 against ωB97M-V": {"on_each_member's_sign": {"agree": 8, "disagree": 0}, "on_each_pair's_order": {"agree": 27, "disagree": 0, "too_close_to_tell": 1}, "mean_difference": -0.231, "mean_absolute_difference_as_percent_of_the_mean_size": 2.6, "mean_absolute_difference_in_changes_between_members_as_percent_of_their_mean_size": 13.7}, "B2GP-PLYP-D3(BJ) against ωB97M-V": {"on_each_member's_sign": {"agree": 8, "disagree": 0}, "on_each_pair's_order": {"agree": 27, "disagree": 0, "too_close_to_tell": 1}, "mean_difference": -0.115, "mean_absolute_difference_as_percent_of_the_mean_size": 1.3, "mean_absolute_difference_in_changes_between_members_as_percent_of_their_mean_size": 14.4}, "CCSD(T) against ωB97M-V": {"on_each_member's_sign": {"agree": 6, "disagree": 0}, "on_each_pair's_order": {"agree": 15, "disagree": 0}, "mean_difference": 0.0117, "mean_absolute_difference_as_percent_of_the_mean_size": 0.8, "mean_absolute_difference_in_changes_between_members_as_percent_of_their_mean_size": 22.6}}}, {"quantity": "the threshold at 0 K of dissociative attachment, with the electron on what remains, in eV", "methods_and_checks": ["A threshold is the least energy that an electron has to bring for the parts at rest, with no barrier or resonance calculated, and a negative one means that the step gives out energy. Single points in PySCF, in a triple-zeta basis with diffuse functions (quadruple zeta for CCSD(T)), on ωB97X-D3(BJ) structures, with a shared spin–orbit shift and, unless the value is vertical, zero-point energy. A member may never have been made. Each ion has the lowest form that any start reached. Other isomers weren't searched for, and may lie lower. Thresholds of attachment aren't checked against measurements."], "members": [{"member": "e⁻ + BMe2(NEt2) → BMe(NEt2)⁻ + CH3", "ωB97M-V": 4.51, "PBE0-D3(BJ)": 4.47, "r²SCAN-D4": 4.26, "B2GP-PLYP-D3(BJ)": 4.46, "CCSD(T)": 4.34}, {"member": "e⁻ + AlMe2(NEt2) → AlMe(NEt2)⁻ + CH3", "ωB97M-V": 2.6, "PBE0-D3(BJ)": 2.5, "r²SCAN-D4": 2.41, "B2GP-PLYP-D3(BJ)": 2.56, "CCSD(T)": 2.47}, {"member": "e⁻ + GaMe2(NEt2) → GaMe(NEt2)⁻ + CH3", "ωB97M-V": 1.99, "PBE0-D3(BJ)": 1.99, "r²SCAN-D4": 1.82, "B2GP-PLYP-D3(BJ)": 2.01}, {"member": "e⁻ + InMe2(NEt2) → InMe(NEt2)⁻ + CH3", "ωB97M-V": 1.14, "PBE0-D3(BJ)": 1.09, "r²SCAN-D4": 0.87, "B2GP-PLYP-D3(BJ)": 1.05}, {"member": "e⁻ + PMe2(NEt2) → PMe(NEt2)⁻ + CH3", "ωB97M-V": 2.44, "PBE0-D3(BJ)": 2.41, "r²SCAN-D4": 2.2, "B2GP-PLYP-D3(BJ)": 2.38, "CCSD(T)": 2.34}, {"member": "e⁻ + AsMe2(NEt2) → AsMe(NEt2)⁻ + CH3", "ωB97M-V": 1.88, "PBE0-D3(BJ)": 1.88, "r²SCAN-D4": 1.68, "B2GP-PLYP-D3(BJ)": 1.85, "CCSD(T)": 1.81}, {"member": "e⁻ + SbMe2(NEt2) → SbMe(NEt2)⁻ + CH3", "ωB97M-V": 1.48, "PBE0-D3(BJ)": 1.47, "r²SCAN-D4": 1.29, "B2GP-PLYP-D3(BJ)": 1.45, "CCSD(T)": 1.41}], "agreement": {"margin": 0.05, "all methods": {"on_each_member's_sign": {"agree": 7, "disagree": 0}, "on_each_pair's_order": {"agree": 21, "disagree": 0}}, "PBE0-D3(BJ) against ωB97M-V": {"on_each_member's_sign": {"agree": 7, "disagree": 0}, "on_each_pair's_order": {"agree": 21, "disagree": 0}, "mean_difference": -0.0329, "mean_absolute_difference_as_percent_of_the_mean_size": 1.4, "mean_absolute_difference_in_changes_between_members_as_percent_of_their_mean_size": 3.3}, "r²SCAN-D4 against ωB97M-V": {"on_each_member's_sign": {"agree": 7, "disagree": 0}, "on_each_pair's_order": {"agree": 21, "disagree": 0}, "mean_difference": -0.216, "mean_absolute_difference_as_percent_of_the_mean_size": 9.4, "mean_absolute_difference_in_changes_between_members_as_percent_of_their_mean_size": 3.6}, "B2GP-PLYP-D3(BJ) against ωB97M-V": {"on_each_member's_sign": {"agree": 7, "disagree": 0}, "on_each_pair's_order": {"agree": 21, "disagree": 0}, "mean_difference": -0.04, "mean_absolute_difference_as_percent_of_the_mean_size": 2.0, "mean_absolute_difference_in_changes_between_members_as_percent_of_their_mean_size": 3.2}, "CCSD(T) against ωB97M-V": {"on_each_member's_sign": {"agree": 5, "disagree": 0}, "on_each_pair's_order": {"agree": 10, "disagree": 0}, "mean_difference": -0.108, "mean_absolute_difference_as_percent_of_the_mean_size": 4.2, "mean_absolute_difference_in_changes_between_members_as_percent_of_their_mean_size": 3.8}}}]}